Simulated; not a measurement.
{"material": "amorphous La₀.₇Sc₀.₃O₁.₅ on InGaAs₂", "family": "amorphous insulators on silicon, germanium and other cubic channels", "design": {"channel": "InGaAs2", "host": "La", "guest": "Sc", "share": 0.3, "nitrogen": 0}, "what": "one periodic stack of amorphous La₀.₇Sc₀.₃O₁.₅ and InGaAs₂(001), with two interfaces", "formula": "Ga24In24La35Sc15As40O87", "method": "A stack is periodic, with two abrupt interfaces on InGaAs₂(001), and has no native oxide, interlayer, hydrogen or fixed charge. Both of the channel's faces end in Ga and In. The insulator has just enough extra anions to take the electrons of the faces' cut bonds. The channel is an unstrained, ordered cell of eight atoms, and not a random alloy. The insulator was melted and quenched between the faces by the learned potential PET-MAD, with every mass set to 25 u, under restraints that keep the channel whole, its back bonds free of anions, the anions apart and the film unpolarised. Then r²SCAN relaxed it for up to about eight steps at one k-point, with the channel's inner planes held, and lined up the two sides by the potentials at their atoms. The insulator's edges are medians over 6 cells of the glass alone, which PET-MAD quenched and r²SCAN relaxed. They are from PBE0 with 1/ε∞ of exact exchange, in one snapshot of PET-MAD's zero-point and 300 K vibrations. The channel's edges are HSE06's at r²SCAN's lattice, with the valence edge raised as spin–orbit coupling raises r²SCAN's. The code is our DFT code, but for the channel's lattice and spin–orbit shift and the glass's ε∞, which are VASP's.", "check_against_measurements": {"summary": "This method failed its check, against internal photoemission from one group on 12 channels and photoemission from seven groups on silicon. Between channels, a change in the insulator's conduction edge over the channel's valence edge was 0.68 eV off (root mean square), where 0.5 was allowed and predicting no change gives 0.70. A change of insulator was 0.69 eV off for electrons, against 0.64, and 0.87 for holes, against 0.92. Without silica, both were about twice as far off as predicting no change. Against internal photoemission, the conduction edges of insulators other than silica lay 0.5 eV too low on silicon, on average, and 0.5 eV too high on germanium. Barriers for holes were 0.7 eV too high on average, and Al₂O₃'s and HfO₂'s on silicon 0.9 to 2.3 eV too high. Nine of the alloy channels weren't compared, SiGe among them. The channel's gap, which the barrier for electrons subtracts, is unchecked, as are the density, the permittivity and the bonds.", "properties": {}}, "caveats": ["The potential feels no long-range field, and it sets where the ions near the interface end up, and so the interface's dipole. Melting eight pairs again in r²SCAN moved their mean barriers by up to 0.7 eV, and the standard errors leave that out.", "A stack has a gap if r²SCAN gives it over 0.3 eV at its one k-point. The others are averaged in, and the mean is unsound if they are the majority.", "By our own rule, a cell is partly crystallised if its cations' strongest Bragg peak is over half a perfect crystal's. Glassy ones have 0.15 to 0.4 of it, and some lie between.", "The hybrid's gaps of these glasses can miss those of real films by about 2 eV either way. Silica's is 9.9 eV against a measured 8.9 (Afanas'ev and Stesmans, 2000)."], "this_stack": {"electron_barrier_ev": 2.785, "hole_barrier_ev": 1.868, "r2scan_gap_at_one_k_point_ev": 1.599}, "mean_of_all_stacks": {"electron_barrier_ev": 2.641, "hole_barrier_ev": 2.011, "percent_with_a_gap": 100.0}, "partly_crystallised": false, "strongest_bragg_peak_of_the_cations": 0.211, "mean_atom_of_the_channel_faces": {"bonds_to_insulator_anions": 2.062, "bonds_to_insulator_cations": 0.062, "bonds_along_the_face": 0.0, "share_with_under_four_bonds": 0.062}, "largest_force_left_ev_angstrom": 0.058, "quench_ps": 13.8, "structure_from_learned_potential": {"lattice_angstrom": [[11.782, 0.0, 0.0], [0.0, 11.782, 0.0], [0.0, 0.0, 32.802]], "sites_fractional": [["Ga", 0.0102, 0.0354, 0.4538], ["In", 0.2242, 0.21, 0.4321], ["Ga", 0.0134, 0.4836, 0.4475], ["In", 0.2669, 0.7809, 0.4497], ["Ga", 0.5085, 0.9517, 0.4762], ["In", 0.7772, 0.2965, 0.4511], ["Ga", 0.5102, 0.5239, 0.4463], ["In", 0.7295, 0.7253, 0.4341], ["As", 0.1143, 0.3705, 0.3976], ["As", 0.4054, 0.1162, 0.4076], ["As", 0.1098, 0.8859, 0.4075], ["As", 0.3825, 0.6375, 0.4047], ["As", 0.6077, 0.3718, 0.4039], ["As", 0.8809, 0.1377, 0.4077], ["As", 0.6022, 0.8851, 0.4086], ["As", 0.9049, 0.6227, 0.403], ["Ga", 0.994, 0.2463, 0.3565], ["In", 0.2543, 0.0027, 0.3607], ["Ga", 0.0067, 0.7565, 0.3588], ["In", 0.2546, 0.5046, 0.3583], ["Ga", 0.4952, 0.2463, 0.3583], ["In", 0.7485, 0.0032, 0.3618], ["Ga", 0.4995, 0.7557, 0.3589], ["In", 0.752, 0.4989, 0.36], ["As", 0.1151, 0.125, 0.3143], ["As", 0.385, 0.375, 0.3143], ["As", 0.1151, 0.625, 0.3143], ["As", 0.385, 0.875, 0.3143], ["As", 0.6151, 0.125, 0.3143], ["As", 0.885, 0.375, 0.3143], ["As", 0.6151, 0.625, 0.3143], ["As", 0.885, 0.875, 0.3143], ["Ga", 0.0, 0.0, 0.2694], ["In", 0.25, 0.25, 0.2694], ["Ga", 0.0, 0.5, 0.2694], ["In", 0.25, 0.75, 0.2694], ["Ga", 0.5, 0.0, 0.2694], ["In", 0.75, 0.25, 0.2694], ["Ga", 0.5, 0.5, 0.2694], ["In", 0.75, 0.75, 0.2694], ["As", 0.1151, 0.375, 0.2245], ["As", 0.385, 0.125, 0.2245], ["As", 0.1151, 0.875, 0.2245], ["As", 0.385, 0.625, 0.2245], ["As", 0.6151, 0.375, 0.2245], ["As", 0.885, 0.125, 0.2245], ["As", 0.6151, 0.875, 0.2245], ["As", 0.885, 0.625, 0.2245], ["Ga", 0.0, 0.25, 0.1796], ["In", 0.25, 0.0, 0.1796], ["Ga", 0.0, 0.75, 0.1796], ["In", 0.25, 0.5, 0.1796], ["Ga", 0.5, 0.25, 0.1796], ["In", 0.75, 0.0, 0.1796], ["Ga", 0.5, 0.75, 0.1796], ["In", 0.75, 0.5, 0.1796], ["As", 0.1151, 0.125, 0.1347], ["As", 0.385, 0.375, 0.1347], ["As", 0.1151, 0.625, 0.1347], ["As", 0.385, 0.875, 0.1347], ["As", 0.6151, 0.125, 0.1347], ["As", 0.885, 0.375, 0.1347], ["As", 0.6151, 0.625, 0.1347], ["As", 0.885, 0.875, 0.1347], ["Ga", 0.9911, 0.005, 0.0913], ["In", 0.2492, 0.2528, 0.0881], ["Ga", 0.0026, 0.4999, 0.0906], ["In", 0.2484, 0.7524, 0.0905], ["Ga", 0.4923, 0.0052, 0.0905], ["In", 0.7458, 0.2557, 0.0886], ["Ga", 0.5012, 0.5009, 0.0888], ["In", 0.7519, 0.7487, 0.0892], ["As", 0.1192, 0.3865, 0.0434], ["As", 0.3752, 0.1227, 0.0396], ["As", 0.1108, 0.8865, 0.0484], ["As", 0.3714, 0.6156, 0.0464], ["As", 0.6231, 0.383, 0.0379], ["As", 0.882, 0.1294, 0.0426], ["As", 0.6143, 0.8875, 0.0476], ["As", 0.8946, 0.6204, 0.0419], ["Ga", 0.0092, 0.254, 0.001], ["In", 0.2029, 0.0242, 0.9961], ["Ga", 0.0238, 0.7521, 0.0016], ["In", 0.2285, 0.5219, 0.9897], ["Ga", 0.497, 0.2515, 0.9981], ["In", 0.7087, 0.0518, 0.0005], ["Ga", 0.4898, 0.7516, 0.0105], ["In", 0.8091, 0.4593, 0.9926], ["La", 0.6258, 0.6076, 0.623], ["Sc", 0.9098, 0.0091, 0.555], ["La", 0.9795, 0.7187, 0.8032], ["O", 0.6932, 0.4417, 0.7876], ["La", 0.2727, 0.6796, 0.643], ["O", 0.8928, 0.555, 0.7473], ["O", 0.0924, 0.7814, 0.6631], ["O", 0.3487, 0.3672, 0.7508], ["O", 0.7497, 0.1832, 0.8726], ["O", 0.2299, 0.7419, 0.8893], ["O", 0.5774, 0.9554, 0.8707], ["O", 0.7004, 0.6009, 0.5548], ["Sc", 0.0846, 0.3366, 0.8086], ["La", 0.7609, 0.9304, 0.7519], ["La", 0.0056, 0.0418, 0.8079], ["La", 0.0632, 0.8681, 0.9006], ["La", 0.5158, 0.5129, 0.9425], ["O", 0.1233, 0.4779, 0.4874], ["O", 0.357, 0.9141, 0.4761], ["O", 0.8475, 0.4454, 0.8765], ["Sc", 0.3685, 0.2378, 0.5892], ["O", 0.1376, 0.1785, 0.7847], ["La", 0.4629, 0.0606, 0.7809], ["O", 0.6462, 0.5109, 0.6926], ["La", 0.1447, 0.5384, 0.8801], ["O", 0.2769, 0.5344, 0.8193], ["O", 0.5771, 0.9027, 0.7805], ["O", 0.8363, 0.8446, 0.5607], ["La", 0.3623, 0.001, 0.6538], ["O", 0.8038, 0.6335, 0.8279], ["O", 0.5559, 0.0249, 0.6379], ["O", 0.3617, 0.0807, 0.7206], ["Sc", 0.9775, 0.4153, 0.7152], ["O", 0.398, 0.1453, 0.8995], ["La", 0.9385, 0.6992, 0.695], ["La", 0.6458, 0.7747, 0.833], ["O", 0.5439, 0.2366, 0.8131], ["O", 0.071, 0.9237, 0.5608], ["O", 0.1806, 0.5677, 0.5916], ["O", 0.3467, 0.8231, 0.6893], ["O", 0.1726, 0.4312, 0.9393], ["O", 0.9182, 0.1749, 0.5415], ["O", 0.347, 0.5956, 0.9445], ["La", 0.4827, 0.7621, 0.7403], ["O", 0.8305, 0.3266, 0.7184], ["O", 0.7434, 0.7614, 0.8972], ["O", 0.2167, 0.9278, 0.9431], ["O", 0.438, 0.5694, 0.6348], ["O", 0.9308, 0.5855, 0.532], ["La", 0.9812, 0.7705, 0.5143], ["O", 0.9049, 0.3256, 0.9666], ["O", 0.8785, 0.0965, 0.7569], ["O", 0.1224, 0.3192, 0.8688], ["O", 0.206, 0.7378, 0.5086], ["La", 0.7632, 0.2556, 0.5763], ["Sc", 0.859, 0.469, 0.8167], ["O", 0.5767, 0.2841, 0.6813], ["O", 0.9953, 0.6816, 0.8809], ["O", 0.0997, 0.8683, 0.8265], ["O", 0.7014, 0.3402, 0.508], ["O", 0.6958, 0.9518, 0.9488], ["O", 0.945, 0.8203, 0.96], ["O", 0.8115, 0.7034, 0.6437], ["O", 0.1193, 0.1361, 0.4756], ["O", 0.4155, 0.5797, 0.742], ["La", 0.7351, 0.2386, 0.7791], ["O", 0.722, 0.0568, 0.57], ["O", 0.1447, 0.019, 0.6729], ["O", 0.9699, 0.8456, 0.7444], ["O", 0.2578, 0.8702, 0.6084], ["Sc", 0.7233, 0.3614, 0.672], ["La", 0.2603, 0.5423, 0.5286], ["La", 0.5161, 0.2888, 0.4991], ["Sc", 0.0892, 0.919, 0.6266], ["O", 0.2528, 0.3287, 0.5576], ["O", 0.1137, 0.4055, 0.7524], ["La", 0.7739, 0.9868, 0.8835], ["Sc", 0.7215, 0.5597, 0.7443], ["Sc", 0.8397, 0.616, 0.8897], ["O", 0.1473, 0.6827, 0.9767], ["O", 0.8953, 0.4122, 0.4745], ["O", 0.792, 0.7259, 0.4927], ["O", 0.4854, 0.6788, 0.815], ["La", 0.7498, 0.7626, 0.9679], ["O", 0.8284, 0.9008, 0.8207], ["O", 0.428, 0.4673, 0.4898], ["O", 0.5279, 0.0952, 0.4987], ["O", 0.7665, 0.9982, 0.6864], ["O", 0.3387, 0.8785, 0.7753], ["O", 0.4226, 0.8331, 0.9685], ["O", 0.7737, 0.5673, 0.9449], ["La", 0.9294, 0.1259, 0.6826], ["O", 0.9704, 0.0542, 0.8785], ["O", 0.99, 0.372, 0.5858], ["La", 0.4864, 0.9894, 0.9299], ["Sc", 0.5546, 0.0491, 0.5607], ["O", 0.7693, 0.2038, 0.6476], ["La", 0.5617, 0.2468, 0.8814], ["O", 0.6914, 0.7246, 0.7448], ["La", 0.1509, 0.3976, 0.6313], ["O", 0.3189, 0.2756, 0.6452], ["O", 0.7488, 0.4327, 0.6162], ["La", 0.4655, 0.4655, 0.8067], ["O", 0.648, 0.5818, 0.4615], ["La", 0.7467, 0.9045, 0.6259], ["La", 0.248, 0.2587, 0.923], ["O", 0.1159, 0.1687, 0.9708], ["La", 0.054, 0.3043, 0.5258], ["O", 0.3705, 0.0699, 0.5779], ["La", 0.2258, 0.2317, 0.724], ["O", 0.9358, 0.0024, 0.621], ["O", 0.0266, 0.51, 0.8218], ["O", 0.0577, 0.2826, 0.6833], ["O", 0.5872, 0.6613, 0.9819], ["O", 0.5133, 0.4364, 0.8765], ["La", 0.9068, 0.5497, 0.5999], ["O", 0.1702, 0.6893, 0.7603], ["O", 0.614, 0.7868, 0.5973], ["Sc", 0.2402, 0.5279, 0.7501], ["O", 0.587, 0.1502, 0.9683], ["Sc", 0.2824, 0.7562, 0.9466], ["Sc", 0.6345, 0.122, 0.6795], ["Sc", 0.6869, 0.7768, 0.5415], ["La", 0.2918, 0.7415, 0.8217], ["La", 0.2593, 0.9272, 0.5421], ["O", 0.5633, 0.8898, 0.5245], ["O", 0.4216, 0.3376, 0.9596], ["O", 0.9896, 0.5158, 0.6661], ["La", 0.9194, 0.2702, 0.8923], ["O", 0.5328, 0.2368, 0.5672], ["O", 0.2411, 0.5106, 0.6858], ["O", 0.9185, 0.2982, 0.8139], ["Sc", 0.7777, 0.5481, 0.5056], ["La", 0.4398, 0.4318, 0.6888], ["O", 0.6275, 0.1039, 0.7419], ["O", 0.9378, 0.9582, 0.4934], ["La", 0.1819, 0.8758, 0.7294]]}, "structure_after_r2scan": {"lattice_angstrom": [[11.782, 0.0, 0.0], [0.0, 11.782, 0.0], [0.0, 0.0, 32.802]], "sites_fractional": [["Ga", 0.0134, 0.0272, 0.4532], ["In", 0.2275, 0.2057, 0.4321], ["Ga", 0.0165, 0.4765, 0.4471], ["In", 0.2691, 0.7753, 0.4492], ["Ga", 0.5124, 0.9463, 0.4778], ["In", 0.7788, 0.2886, 0.451], ["Ga", 0.5107, 0.5142, 0.4459], ["In", 0.7298, 0.718, 0.4341], ["As", 0.1177, 0.3654, 0.3966], ["As", 0.4076, 0.1134, 0.4068], ["As", 0.113, 0.8813, 0.4065], ["As", 0.3856, 0.6335, 0.4046], ["As", 0.6099, 0.3651, 0.4036], ["As", 0.8841, 0.1333, 0.4073], ["As", 0.6047, 0.8796, 0.409], ["As", 0.9072, 0.6199, 0.4024], ["Ga", 0.9937, 0.2451, 0.3565], ["In", 0.2548, 0.0024, 0.3608], ["Ga", 0.0064, 0.7555, 0.3585], ["In", 0.2547, 0.5041, 0.3586], ["Ga", 0.4941, 0.2449, 0.3582], ["In", 0.7479, 0.0008, 0.3624], ["Ga", 0.5006, 0.7549, 0.3593], ["In", 0.7512, 0.4968, 0.3607], ["As", 0.1151, 0.125, 0.3143], ["As", 0.385, 0.375, 0.3143], ["As", 0.1151, 0.625, 0.3143], ["As", 0.385, 0.875, 0.3143], ["As", 0.6151, 0.125, 0.3143], ["As", 0.885, 0.375, 0.3143], ["As", 0.6151, 0.625, 0.3143], ["As", 0.885, 0.875, 0.3143], ["Ga", 0.0, 0.0, 0.2694], ["In", 0.25, 0.25, 0.2694], ["Ga", 0.0, 0.5, 0.2694], ["In", 0.25, 0.75, 0.2694], ["Ga", 0.5, 0.0, 0.2694], ["In", 0.75, 0.25, 0.2694], ["Ga", 0.5, 0.5, 0.2694], ["In", 0.75, 0.75, 0.2694], ["As", 0.1151, 0.375, 0.2245], ["As", 0.385, 0.125, 0.2245], ["As", 0.1151, 0.875, 0.2245], ["As", 0.385, 0.625, 0.2245], ["As", 0.6151, 0.375, 0.2245], ["As", 0.885, 0.125, 0.2245], ["As", 0.6151, 0.875, 0.2245], ["As", 0.885, 0.625, 0.2245], ["Ga", 0.0, 0.25, 0.1796], ["In", 0.25, 0.0, 0.1796], ["Ga", 0.0, 0.75, 0.1796], ["In", 0.25, 0.5, 0.1796], ["Ga", 0.5, 0.25, 0.1796], ["In", 0.75, 0.0, 0.1796], ["Ga", 0.5, 0.75, 0.1796], ["In", 0.75, 0.5, 0.1796], ["As", 0.1151, 0.125, 0.1347], ["As", 0.385, 0.375, 0.1347], ["As", 0.1151, 0.625, 0.1347], ["As", 0.385, 0.875, 0.1347], ["As", 0.6151, 0.125, 0.1347], ["As", 0.885, 0.375, 0.1347], ["As", 0.6151, 0.625, 0.1347], ["As", 0.885, 0.875, 0.1347], ["Ga", 0.9941, 0.0019, 0.0911], ["In", 0.2516, 0.2492, 0.0882], ["Ga", 0.0052, 0.4967, 0.0905], ["In", 0.2503, 0.7499, 0.0906], ["Ga", 0.4941, 0.0027, 0.0903], ["In", 0.7497, 0.2517, 0.0887], ["Ga", 0.5045, 0.4976, 0.0887], ["In", 0.7547, 0.7453, 0.0891], ["As", 0.1222, 0.3823, 0.0442], ["As", 0.3742, 0.115, 0.0407], ["As", 0.1107, 0.8795, 0.0488], ["As", 0.372, 0.61, 0.048], ["As", 0.625, 0.3779, 0.0394], ["As", 0.8844, 0.1232, 0.0432], ["As", 0.615, 0.8813, 0.0484], ["As", 0.8948, 0.6143, 0.0424], ["Ga", 0.0129, 0.2484, 0.0023], ["In", 0.204, 0.0134, 0.9959], ["Ga", 0.0267, 0.7417, 0.0017], ["In", 0.2371, 0.5116, 0.9897], ["Ga", 0.4984, 0.244, 0.0003], ["In", 0.7105, 0.0434, 0.0019], ["Ga", 0.4923, 0.7423, 0.0115], ["In", 0.8094, 0.4508, 0.9932], ["La", 0.6302, 0.5926, 0.6217], ["Sc", 0.9135, 0.996, 0.5535], ["La", 0.9804, 0.704, 0.8023], ["O", 0.6973, 0.4272, 0.7883], ["La", 0.2772, 0.6632, 0.6437], ["O", 0.9008, 0.5431, 0.7476], ["O", 0.0986, 0.7663, 0.6628], ["O", 0.3543, 0.349, 0.7509], ["O", 0.7553, 0.1675, 0.8765], ["O", 0.2342, 0.7277, 0.89], ["O", 0.5814, 0.9443, 0.8721], ["O", 0.7049, 0.5883, 0.5535], ["Sc", 0.089, 0.3195, 0.8089], ["La", 0.7657, 0.9151, 0.7508], ["La", 0.0088, 0.0262, 0.8074], ["La", 0.0686, 0.8527, 0.8997], ["La", 0.5224, 0.5004, 0.9422], ["O", 0.1264, 0.4643, 0.4867], ["O", 0.3622, 0.9041, 0.4763], ["O", 0.8622, 0.4319, 0.8786], ["Sc", 0.3723, 0.226, 0.5902], ["O", 0.1402, 0.1621, 0.7849], ["La", 0.4694, 0.0439, 0.7787], ["O", 0.65, 0.4984, 0.6918], ["La", 0.1436, 0.5219, 0.8799], ["O", 0.2794, 0.5161, 0.8186], ["O", 0.5835, 0.8868, 0.7803], ["O", 0.8426, 0.8303, 0.5593], ["La", 0.3671, 0.9852, 0.6529], ["O", 0.8072, 0.6157, 0.8297], ["O", 0.562, 0.0176, 0.6329], ["O", 0.358, 0.0601, 0.72], ["Sc", 0.9818, 0.4007, 0.7152], ["O", 0.4009, 0.1341, 0.9032], ["La", 0.9448, 0.6836, 0.6945], ["La", 0.6513, 0.7579, 0.8321], ["O", 0.5496, 0.2156, 0.8124], ["O", 0.0766, 0.9115, 0.5595], ["O", 0.1809, 0.5542, 0.5916], ["O", 0.3561, 0.807, 0.6889], ["O", 0.1748, 0.4218, 0.9405], ["O", 0.9268, 0.1608, 0.5393], ["O", 0.3549, 0.5866, 0.9462], ["La", 0.4883, 0.7416, 0.7408], ["O", 0.8295, 0.3226, 0.7196], ["O", 0.746, 0.7483, 0.898], ["O", 0.2182, 0.9161, 0.9438], ["O", 0.4426, 0.5532, 0.6342], ["O", 0.9347, 0.5748, 0.5297], ["La", 0.9855, 0.7592, 0.5128], ["O", 0.907, 0.3176, 0.9683], ["O", 0.8825, 0.0814, 0.7557], ["O", 0.1272, 0.3048, 0.8695], ["O", 0.2081, 0.7258, 0.5069], ["La", 0.7789, 0.2456, 0.5764], ["Sc", 0.8636, 0.4516, 0.8186], ["O", 0.5834, 0.27, 0.6795], ["O", 0.9982, 0.6672, 0.8813], ["O", 0.1039, 0.8514, 0.8258], ["O", 0.7087, 0.3334, 0.5085], ["O", 0.7005, 0.9435, 0.9504], ["O", 0.9473, 0.806, 0.96], ["O", 0.8181, 0.6898, 0.6425], ["O", 0.1222, 0.1282, 0.4744], ["O", 0.4176, 0.5619, 0.7421], ["La", 0.7385, 0.2253, 0.7768], ["O", 0.733, 0.0449, 0.5693], ["O", 0.1469, 0.0032, 0.6722], ["O", 0.974, 0.833, 0.7438], ["O", 0.2632, 0.8552, 0.6081], ["Sc", 0.7286, 0.35, 0.671], ["La", 0.2609, 0.5322, 0.5287], ["La", 0.5222, 0.2822, 0.5024], ["Sc", 0.0952, 0.9028, 0.6258], ["O", 0.2569, 0.316, 0.5582], ["O", 0.1178, 0.3882, 0.7526], ["La", 0.7795, 0.9705, 0.8842], ["Sc", 0.7296, 0.5404, 0.744], ["Sc", 0.843, 0.6019, 0.8905], ["O", 0.1529, 0.673, 0.9791], ["O", 0.8955, 0.4064, 0.4717], ["O", 0.7945, 0.7151, 0.4917], ["O", 0.4893, 0.6614, 0.8151], ["La", 0.7505, 0.7512, 0.9675], ["O", 0.8318, 0.8833, 0.8205], ["O", 0.4301, 0.4592, 0.4899], ["O", 0.5296, 0.0894, 0.4999], ["O", 0.7701, 0.9814, 0.6847], ["O", 0.3447, 0.8608, 0.7757], ["O", 0.4243, 0.824, 0.9701], ["O", 0.7662, 0.551, 0.9446], ["La", 0.9383, 0.1049, 0.6817], ["O", 0.9746, 0.0377, 0.8785], ["O", 0.9888, 0.3564, 0.584], ["La", 0.4923, 0.9779, 0.931], ["Sc", 0.5632, 0.0412, 0.564], ["O", 0.7796, 0.192, 0.6476], ["La", 0.5664, 0.2283, 0.8801], ["O", 0.698, 0.7056, 0.7473], ["La", 0.1525, 0.3818, 0.6314], ["O", 0.3209, 0.2597, 0.6459], ["O", 0.7558, 0.4216, 0.6155], ["La", 0.4685, 0.4498, 0.8065], ["O", 0.6475, 0.5751, 0.4606], ["La", 0.7563, 0.8877, 0.6242], ["La", 0.2523, 0.248, 0.9249], ["O", 0.1189, 0.1611, 0.9728], ["La", 0.0617, 0.2905, 0.525], ["O", 0.3716, 0.0592, 0.5787], ["La", 0.2287, 0.2161, 0.7237], ["O", 0.9426, 0.9875, 0.6201], ["O", 0.0299, 0.4931, 0.8212], ["O", 0.0593, 0.267, 0.6832], ["O", 0.5894, 0.6497, 0.9842], ["O", 0.5158, 0.417, 0.8772], ["La", 0.9127, 0.5391, 0.5983], ["O", 0.1744, 0.673, 0.7595], ["O", 0.6186, 0.7729, 0.5965], ["Sc", 0.2435, 0.5112, 0.7502], ["O", 0.589, 0.1425, 0.9713], ["Sc", 0.2856, 0.7451, 0.9473], ["Sc", 0.6431, 0.109, 0.6764], ["Sc", 0.6907, 0.764, 0.5405], ["La", 0.2935, 0.7239, 0.8214], ["La", 0.265, 0.9171, 0.5423], ["O", 0.5698, 0.8816, 0.5246], ["O", 0.4212, 0.3326, 0.9635], ["O", 0.9921, 0.4995, 0.6654], ["La", 0.9261, 0.2529, 0.8935], ["O", 0.5388, 0.2244, 0.5693], ["O", 0.2437, 0.4929, 0.6854], ["O", 0.9221, 0.2807, 0.8151], ["Sc", 0.7812, 0.5363, 0.5041], ["La", 0.4445, 0.4158, 0.6883], ["O", 0.6316, 0.0892, 0.7391], ["O", 0.9399, 0.9473, 0.4915], ["La", 0.189, 0.8619, 0.7293]]}, "definitions": "The barrier for holes is the channel's valence edge less the insulator's, and that for electrons is the insulator's conduction edge less the channel's. By our own rule, the glass's valence edge passes over one filled level for every 20 anions, which in oxides usually puts it 0.2 to 0.7 eV under the highest, and with nitrogen can put it further. Its conduction edge passes over up to as many empty levels that are spread over fewer than ten atoms.", "run_times": ["r²SCAN and HSE06 on the channel's crystal in our DFT code (8 atoms): 279 s on 16 vCPUs (AMD EPYC).", "melt, quench and vibrations of the glass with PET-MAD, 6 runs (100 atoms): 1,691 to 1,967 s each on 4 vCPUs (AMD EPYC).", "r²SCAN relaxation of the glass in our DFT code, 6 runs (100 atoms): 163 to 811 s each on 16 vCPUs (AMD EPYC, Intel Xeon).", "levels of the glass in our DFT code, once with HSE06 and twice with dielectric-dependent PBE0, 6 runs (100 atoms): 260 to 1,423 s each on 16 vCPUs (AMD EPYC, Intel Xeon).", "melt and quench of the insulator on the channel with PET-MAD, 10 runs (225 atoms): 645 to 1,132 s each on 16 vCPUs (AMD EPYC, Intel Xeon).", "r²SCAN relaxation of the stack in our DFT code, 10 runs (225 atoms): 244 to 1,208 s each on 16 vCPUs (AMD EPYC, Intel Xeon)."]}